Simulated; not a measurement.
{"series": "Loss of an alkene from OEt in MH2(OEt), in the gas", "what_changes": "the central atom, M", "about": "These values are gathered from the members' own records, and the series may have further members that aren't given here. A pair of members is compared in the methods that have both. The methods disagree on it if two put it in opposite orders, each by more than any stated margin, and it's otherwise too close to tell if one is within that margin. Signs are counted likewise. A percentage is null where the mean size is within the margin. Agreement between methods doesn't show that they're right.", "quantities": [{"quantity": "the reaction's enthalpy at 298 K, in kJ/mol", "methods_and_checks": ["Single points, in Gaussian bases, on PBE0-D3(BJ) structures, with shared vibrational and spin–orbit terms. CCSD(T) is in a triple-zeta basis, with MP2's correction to quadruple zeta. A member may never have been made. The check that follows covers only the members that are marked as within it. On 16 measured enthalpies of reductive elimination (of H2, CH4, SiH4 or a halogen, mostly from groups 13 and 14), ωB97M-V is off by a mean of 11 kJ/mol (3.7%), and passes the marks that were set beforehand."], "members": [{"member": "BH2(OEt)", "ωB97M-V": 64.0, "PBE0-D3(BJ)": 76.2, "r²SCAN-D4": 70.5, "ωB97M(2)": 65.6, "CCSD(T)": 59.0}, {"member": "AlH2(OEt)", "ωB97M-V": 51.8, "PBE0-D3(BJ)": 65.0, "r²SCAN-D4": 58.4, "ωB97M(2)": 52.8, "CCSD(T)": 46.2}, {"member": "GaH2(OEt)", "ωB97M-V": 53.0, "PBE0-D3(BJ)": 65.9, "r²SCAN-D4": 60.5, "ωB97M(2)": 54.8, "CCSD(T)": 48.9}, {"member": "InH2(OEt)", "ωB97M-V": 51.2, "PBE0-D3(BJ)": 64.8, "r²SCAN-D4": 59.0, "ωB97M(2)": 53.0, "CCSD(T)": 47.6}, {"member": "PH2(OEt)", "ωB97M-V": 71.9, "PBE0-D3(BJ)": 83.6, "r²SCAN-D4": 77.6, "ωB97M(2)": 74.4, "CCSD(T)": 67.3}, {"member": "AsH2(OEt)", "ωB97M-V": 67.7, "PBE0-D3(BJ)": 80.2, "r²SCAN-D4": 75.1, "ωB97M(2)": 70.8, "CCSD(T)": 64.9}, {"member": "SbH2(OEt)", "ωB97M-V": 62.3, "PBE0-D3(BJ)": 75.1, "r²SCAN-D4": 69.3, "ωB97M(2)": 65.4, "CCSD(T)": 59.8}, {"member": "BiH2(OEt)", "ωB97M-V": 61.7, "PBE0-D3(BJ)": 74.8, "r²SCAN-D4": 69.1, "ωB97M(2)": 65.1, "CCSD(T)": 59.5}], "agreement": {"margin": 4.0, "all methods": {"on_each_member's_sign": {"agree": 8, "disagree": 0}, "on_each_pair's_order": {"agree": 20, "disagree": 0, "too_close_to_tell": 8}}, "PBE0-D3(BJ) against ωB97M-V": {"on_each_member's_sign": {"agree": 8, "disagree": 0}, "on_each_pair's_order": {"agree": 20, "disagree": 0, "too_close_to_tell": 8}, "mean_difference": 12.7, "mean_absolute_difference_as_percent_of_the_mean_size": 21.1, "mean_absolute_difference_in_changes_between_members_as_percent_of_their_mean_size": 7.8}, "r²SCAN-D4 against ωB97M-V": {"on_each_member's_sign": {"agree": 8, "disagree": 0}, "on_each_pair's_order": {"agree": 20, "disagree": 0, "too_close_to_tell": 8}, "mean_difference": 6.99, "mean_absolute_difference_as_percent_of_the_mean_size": 11.6, "mean_absolute_difference_in_changes_between_members_as_percent_of_their_mean_size": 8.7}, "ωB97M(2) against ωB97M-V": {"on_each_member's_sign": {"agree": 8, "disagree": 0}, "on_each_pair's_order": {"agree": 20, "disagree": 0, "too_close_to_tell": 8}, "mean_difference": 2.29, "mean_absolute_difference_as_percent_of_the_mean_size": 3.8, "mean_absolute_difference_in_changes_between_members_as_percent_of_their_mean_size": 11.2}, "CCSD(T) against ωB97M-V": {"on_each_member's_sign": {"agree": 8, "disagree": 0}, "on_each_pair's_order": {"agree": 20, "disagree": 0, "too_close_to_tell": 8}, "mean_difference": -3.8, "mean_absolute_difference_as_percent_of_the_mean_size": 6.3, "mean_absolute_difference_in_changes_between_members_as_percent_of_their_mean_size": 16.4}}}, {"quantity": "the saddle point's enthalpy over the separate reactants at 298 K, in kJ/mol", "methods_and_checks": ["Single points, in Gaussian bases, on PBE0-D3(BJ) structures, with shared vibrational and spin–orbit terms. CCSD(T) is in a triple-zeta basis, with MP2's correction to quadruple zeta. A member may never have been made. The check that follows covers only the members that are marked as within it. A check on 9 measured activation energies (of β-hydride elimination from alkyls of B, Al and Ga, and of the decay of SiH4, Si2H6 and GeH4) missed its marks, as only 5 gave a saddle in PBE0. With ωB97M-V added for such saddles, 9 of the same cases give one, and ωB97M-V is off by a mean of 10 kJ/mol (6.3%), and most on Si2H6, whose saddle lies under its products. Its changes between like molecules are 83% off, and too few are clear for a verdict."], "members": [{"member": "BH2(OEt)", "ωB97M-V": 264.6, "PBE0-D3(BJ)": 258.9, "r²SCAN-D4": 240.1, "ωB97M(2)": 268.6, "CCSD(T)": 270.8}, {"member": "AlH2(OEt)", "ωB97M-V": 266.0, "PBE0-D3(BJ)": 263.1, "r²SCAN-D4": 248.8, "ωB97M(2)": 267.6, "CCSD(T)": 270.8}, {"member": "GaH2(OEt)", "ωB97M-V": 261.2, "PBE0-D3(BJ)": 256.4, "r²SCAN-D4": 244.1, "ωB97M(2)": 262.6, "CCSD(T)": 264.9}, {"member": "InH2(OEt)", "ωB97M-V": 251.2, "PBE0-D3(BJ)": 243.8, "r²SCAN-D4": 235.9, "ωB97M(2)": 253.6, "CCSD(T)": 253.8}, {"member": "PH2(OEt)", "ωB97M-V": 263.3, "PBE0-D3(BJ)": 252.8, "r²SCAN-D4": 232.8, "ωB97M(2)": 265.3, "CCSD(T)": 265.6}, {"member": "AsH2(OEt)", "ωB97M-V": 263.8, "PBE0-D3(BJ)": 255.1, "r²SCAN-D4": 239.4, "ωB97M(2)": 265.0, "CCSD(T)": 265.8}, {"member": "SbH2(OEt)", "ωB97M-V": 259.7, "PBE0-D3(BJ)": 248.4, "r²SCAN-D4": 235.5, "ωB97M(2)": 260.9, "CCSD(T)": 260.3}, {"member": "BiH2(OEt)", "ωB97M-V": 253.9, "PBE0-D3(BJ)": 234.5, "r²SCAN-D4": 223.1, "ωB97M(2)": 254.0, "CCSD(T)": 248.4}], "agreement": {"margin": 4.0, "all methods": {"on_each_member's_sign": {"agree": 8, "disagree": 0}, "on_each_pair's_order": {"agree": 12, "disagree": 0, "too_close_to_tell": 16}}, "PBE0-D3(BJ) against ωB97M-V": {"on_each_member's_sign": {"agree": 8, "disagree": 0}, "on_each_pair's_order": {"agree": 16, "disagree": 0, "too_close_to_tell": 12}, "mean_difference": -8.84, "mean_absolute_difference_as_percent_of_the_mean_size": 3.4, "mean_absolute_difference_in_changes_between_members_as_percent_of_their_mean_size": 95.5}, "r²SCAN-D4 against ωB97M-V": {"on_each_member's_sign": {"agree": 8, "disagree": 0}, "on_each_pair's_order": {"agree": 12, "disagree": 0, "too_close_to_tell": 16}, "mean_difference": -23.0, "mean_absolute_difference_as_percent_of_the_mean_size": 8.8, "mean_absolute_difference_in_changes_between_members_as_percent_of_their_mean_size": 115.2}, "ωB97M(2) against ωB97M-V": {"on_each_member's_sign": {"agree": 8, "disagree": 0}, "on_each_pair's_order": {"agree": 16, "disagree": 0, "too_close_to_tell": 12}, "mean_difference": 1.74, "mean_absolute_difference_as_percent_of_the_mean_size": 0.7, "mean_absolute_difference_in_changes_between_members_as_percent_of_their_mean_size": 20.9}, "CCSD(T) against ωB97M-V": {"on_each_member's_sign": {"agree": 8, "disagree": 0}, "on_each_pair's_order": {"agree": 16, "disagree": 0, "too_close_to_tell": 12}, "mean_difference": 2.09, "mean_absolute_difference_as_percent_of_the_mean_size": 1.3, "mean_absolute_difference_in_changes_between_members_as_percent_of_their_mean_size": 63.1}}}]}